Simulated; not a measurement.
{"formula": "CoPO4", "space_group": "Pc", "property": "orbital make-up of the electronic states", "method": {"name": "r²SCAN+U (U = 2.3 eV on Co), with Löwdin's projections of the states", "program": "our DFT code", "known_error": "In our tests on eleven compounds of Cr to Ni, VASP's U, which acts on other orbitals than our DFT code's, gave the d states 1 to 9 points more of the valence edge, in one made the lowest empty state another band's, and moved the d states' centre up by up to 0.4 eV and the anion's p down by up to 0.6 in the five where those were compared, while another choice of orbitals often changes a share by 10 to 60% of itself."}, "notes": ["Our DFT code projects the states on free atoms' orbitals, made orthogonal by Löwdin's method, and our own script averages over energy, so counts and shares are approximate.", "A shell's centre is the mean energy of the middle 80% of its filled states, over all its element's atoms, and its marks are the means around their 10% and 90% points. Its count includes its share of the bonds, so a formally empty shell has one too.", "What a shell has below the lowest energy that is counted, as in the 2s bands of N, O and F, is left out, so its count can be short.", "Energies are from the valence-band top, and states are counted down to −12 eV. A shell may have gaps between its marks, so its centre is a mean and needn't be a level. Weight in a distant band can pull a mark far out, and the centre too.", "The U lowers the filled states of the shell that it acts on and raises the empty ones, so these figures depend on its size.", "The shares of the highest filled and the lowest empty state are means over any states that are degenerate with them. Those within 0.3 eV can differ, since a flatter band nearby can outweigh that state.", "The rest of the states lies in shells that aren't named, such as most elements' outer s, or in no orbital, as between the atoms. Most metals' empty p shells aren't projected on, so their neighbours' counts and shares take in part of that weight.", "The remaining notes are on the crystal's structure and ground state.", "In our tests on oxides, the gap in r²SCAN with a U missed measured ones by 0.5 eV on average, and was about as often too wide as too narrow.", "r²SCAN+U can choose the wrong magnetic order, or give one to a crystal that really has none."], "caution": "The crystal's structure or ground state is in some doubt; see the notes after the results.", "values": {"filled_shells": {"Co 3d": {"electrons_per_atom": 6.8, "centre_eV": -4.52, "lower_mark_eV": -7.4, "upper_mark_eV": -1.0}, "P 3p": {"electrons_per_atom": 1.0, "centre_eV": -5.2, "lower_mark_eV": -7.0, "upper_mark_eV": -2.4}, "O 2p": {"electrons_per_atom": 5.1, "centre_eV": -3.0, "lower_mark_eV": -7.0, "upper_mark_eV": -0.6}}, "shares_within_0.3_eV_of_the_valence_band_top_percent": {"O 2p": 73, "Co 3d": 25, "the rest": 2}, "shares_within_0.3_eV_of_the_conduction_band_bottom_percent": {"Co 3d": 74, "O 2p": 24, "P 3p": 1, "the rest": 1}, "shares_of_the_highest_filled_state_percent": {"O 2p": 71, "Co 3d": 28, "the rest": 1}, "shares_of_the_lowest_empty_state_percent": {"Co 3d": 78, "O 2p": 19, "P 3p": 2, "the rest": 1}}, "structure": {"cell": {"a": 8.161, "b": 5.294, "c": 8.251, "beta": 104.73}, "sites": [["Co", "2a", 0, 0.2032, 0], ["Co", "2a", 0.4977, 0.3015, 0.6741], ["P", "2a", 0.3659, 0.1992, 0.2967], ["P", "2a", 0.8732, 0.2987, 0.6224], ["O", "2a", 0.1978, 0.2136, 0.1651], ["O", "2a", 0.3394, 0.282, 0.4665], ["O", "2a", 0.4373, 0.0711, 0.8163], ["O", "2a", 0.4957, 0.3707, 0.243], ["O", "2a", 0.7074, 0.1983, 0.6521], ["O", "2a", 0.847, 0.4309, 0.0529], ["O", "2a", 0.9311, 0.1303, 0.496], ["O", "2a", 1.0129, 0.2963, 0.7888]], "relaxed_in": "r²SCAN+U (U = 2.3 eV on Co)", "starting_structure": "a calculated one from the Alexandria database"}, "ground_state": {"method": "r²SCAN+U", "program": "our DFT code", "energy_above_hull_meV_per_atom": 74, "magnetic_order": "antiferromagnetic"}, "notes_on_the_results": {"notes": ["The remaining notes are on the crystal's structure and ground state.", "The crystal's relaxation moved far from the starting structure.", "Another structure of this formula, one from the Materials Project in space group Cmcm, lies 59 meV per atom below the crystal.", "Another structure of this formula, one from the Materials Project in space group Pnma, lies 52 meV per atom below the crystal.", "The electrons with a U may settle in several states, and this is the lowest that a search found in this cell."]}, "run_times": {"this_property": ["Our DFT code, r²SCAN+U single point with density of states (48 atoms, 48 k-points, 294-point k-mesh for the density of states, spin-polarised): 9.2 min on 16 vCPUs (Intel Xeon)."]}}